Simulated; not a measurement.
{"formula": "Si2PoSe3", "space_group": "Cm", "property": "refractive index and optical absorption", "method": {"name": "r²SCAN+rVV10 by independent particles, moved to HSE06's gap, without excitons, local fields, phonons or spin–orbit coupling", "program": "dft", "known_error": "In our tests on 54 crystals with direct gaps over 1.2 eV, it missed the refractive index measured below the gap by 3% on average, while Abbe numbers were about a quarter too high, and absorption near the edge was often only half the measured."}, "notes": ["Local fields would lower the index and the absorption most for light polarised perpendicular to its chains. If p, d or f levels of Po form a band edge, spin–orbit coupling mixes them, which can brighten a weak or forbidden transition, though not one that parity forbids, and can shrink the spread between polarisations.", "The onsets share the error of HSE06's gap. In our tests on 150 semiconductors to which it gave 1 to 4 eV, HSE06 missed the measured gap by 0.3 eV on average, and was up to about 1 eV too narrow in ionic ones.", "Coordinates of k are in the reciprocal axes of the conventional cell.", "The remaining notes are on the crystal's structure and ground state.", "Nearly all the compounds of Po from which the hull is built are copies of like elements' compounds, so a missing competing phase is likelier than usual."], "caution": "Some of these results are doubtful; see the notes after them.", "structure": {"cell": {"a": 11.352, "b": 6.025, "c": 6.343, "beta": 121.93}, "sites": [["Si", "4b", 0, 0.245, 0], ["Po", "2a", 0.3607, 0, 0.6148], ["Se", "2a", 0.1317, 0, 0.9329], ["Se", "2a", 0.6176, 0, 0.3141], ["Se", "2a", 0.8808, 0, 0.0965]], "relaxed_in": "r²SCAN+rVV10", "starting_structure": "a guess, made by putting other elements into another crystal's structure, with its cell estimated from like compounds, by learned potentials and a fit to DFT's volumes"}, "values": {"refractive_index_at_long_wavelengths": 2.47, "electronic_permittivity": 6.11, "refractive_index_at_589_nm": 2.69, "refractive_index_at_589_nm_by_polarisation": {"at 14° from a": 2.4, "at 46° from c": 2.77, "along b": 2.87}, "birefringence_at_long_wavelengths": 0.381, "birefringence_at_589_nm": 0.466, "abbe_number": null, "onset_of_direct_absorption_at_1_per_μm_eV": 2.36, "onset_above_band_gap_eV": 0.61, "onset_of_direct_absorption_at_10_per_μm_eV": 3.22, "direct_absorption_at_589_nm_per_μm": 0.093, "efficiency_of_an_ideal_solar_cell_0.5_μm_thick_by_direct_absorption_percent": 11.6}, "ground_state": {"method": "r²SCAN+rVV10", "program": "dft", "energy_above_hull_meV_per_atom": 77, "magnetic_order": "none"}, "notes_on_the_results": {"notes": ["Every transition is moved up by 0.52 eV, which makes the least direct gap 1.88 eV, as in HSE06. The band gap in HSE06 is 1.75 eV, and without phonons nothing is absorbed between the two.", "The transition across r²SCAN+rVV10's least direct gap, at the zone-boundary point k = (1, 0, 0), is forbidden or nearly so: its Kane energy 2|p|²/m is under 0.01 eV. The first transition at that point whose mean Kane energy is 1 eV or more lies 1.85 eV higher.", "Direct absorption that is under 1 per μm, but can still matter in a thick piece, begins at the least direct gap of 1.88 eV.", "Some polarisation reaches 1 per μm at 2.29 eV, and at 2.43 eV all of them do, a spread of 0.14 eV. The first polarisation lies at 60° from a and the last at 5° from a, 55° apart.", "Up to 9 eV, the mean ε₂, smoothed by 0.1 eV, has peaks of 9.4 at 5.5 eV, 9.7 at 6.5 eV and 8.0 at 7.5 eV.", "Light of 589 nm lies above the direct gap, so the index there is the real part of a complex one, which we haven't tested and which can change fast with the wavelength. The mean index rises by 0.2198 from 656 to 486 nm, for an Abbe number of 7.7, which doesn't count, since the crystal absorbs at or near those wavelengths.", "Sunlight (AM1.5G) offers 21.1 mA/cm² above the band gap of 1.75 eV, of which a film 500 nm thick on a mirror, with no reflection at its front, absorbs 8.8 by direct transitions. With only the radiative loss of a perfect absorber with that gap, a film's efficiency would be 11.6%.", "The remaining notes are on the crystal's structure and ground state.", "Spin–orbit coupling narrows the gap in r²SCAN+rVV10 little, if at all. In our tests on such compounds of Pb, Bi or Po, that gap was typically 20 to 30% narrower than HSE06's, which may itself be too wide."]}, "run_times": {"this_property": ["HSE06 single point with band energies (6 atoms, 100 k-points, bands at 5 k-points): 41 s on 16 vCPUs (Intel Xeon).", "r²SCAN+rVV10 single point with independent-particle optics, 2 runs (6 atoms, 120 k-points): 57 s (1 k-point for the optics, 11 empty bands) and 8.6 min (33 empty bands, k·p interpolation between the k-points) on 4 vCPUs (Intel Xeon).", "Together these used 49 vCPU-minutes."]}}